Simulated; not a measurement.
{"formula": "Th6Sb3AsP2", "space_group": "C2/m", "property": "Mössbauer parameters", "of": {"nucleus": "121Sb"}, "method": {"name": "r²SCAN+rVV10", "program": "dft", "known_error": "In our tests its isomer shifts missed 16 measured ones by 0.5 mm/s on average, and its quadrupole couplings missed 83 measured ones of various elements, three of them Sb's, by 10% in the median."}, "notes": ["The parameters are for atoms at rest. Velocities are for the γ ray of 37.13 keV. The coupling is eQVzz, for the ground level's tabulated quadrupole moment Q of −543 mb (Stone, IAEA, INDC(NDS)-0833, 2021). A site's number counts its element's sites in the structure's order.", "The isomer shift is against InSb, from the density at the nucleus by a straight line that is fitted to the measured shifts of 16 sites. In our tests that line put InSb itself at +0.47 mm/s, and not at zero. How well it ranks similar crystals hasn't been tested.", "Spin–orbit coupling is left out, which can move the gradients at and beside Th and Sb. In our tests it moved some heavy elements' by next to nothing, and Bi's in Bi₂Se₃ by over half.", "Where the asymmetry is near 1, the signs and Vzz's axis say little."], "values": {"sites": {"Sb1": {"isomer_shift_mm_per_s": 1.37, "quadrupole_coupling_mm_per_s": 1.27, "Vzz_1e21_V_per_m2": -2.9, "asymmetry": 0.15, "Vzz_axis": "towards a neighbouring Th"}, "Sb2": {"isomer_shift_mm_per_s": 1.37, "quadrupole_coupling_mm_per_s": 0.7, "Vzz_1e21_V_per_m2": -1.59, "asymmetry": 0.84, "Vzz_axis": "at 43° to its shortest bond (to Th)"}}, "mean_isomer_shift_mm_per_s": 1.37}, "structure": {"cell": {"a": 7.443, "b": 12.895, "c": 7.596, "beta": 109.06}, "sites": [["Th", "4i", 0.2312, 0, 0.717], ["Th", "8j", 0.2437, 0.3295, 0.7196], ["Sb", "2a", 0, 0, 0], ["Sb", "4g", 0, 0.3362, 0], ["As", "2d", 0, 0.5, 0.5], ["P", "4h", 0, 0.1672, 0.5]], "relaxed_in": "r²SCAN+rVV10", "starting_structure": "a calculated one from the Alexandria database"}, "ground_state": {"method": "r²SCAN+rVV10", "program": "dft", "energy_above_hull_meV_per_atom": 0, "magnetic_order": "none"}, "notes_on_the_results": {"notes": ["By Löwdin's projections, Sb1's valence shell holds 1.49 s and 3.79 p electrons, of which the p orbital along the axis of Vzz holds 1.26 electrons, and the two across it 1.26 each on average; Sb2's valence shell holds 1.49 s and 3.79 p electrons, of which the p orbital along the axis of Vzz holds 1.26 electrons, and the two across it 1.26 each on average. These counts move charge from anions to cations, so they compare only between sites with like neighbours, and to about 0.03 electron. In our tests an imbalance of under 0.2 electron followed the gradient poorly. In a few test crystals an s electron was worth about −19 mm/s of shift, and a p electron +1."]}, "run_times": {"this_property": ["r²SCAN+rVV10 single point with electric field gradients, 2 runs (12 atoms): 14 s (294 k-points) and 17 s (576 k-points) on 16 vCPUs.", "r²SCAN+rVV10 single point (12 atoms, 294 k-points): 14 s on 16 vCPUs (AMD EPYC).", "Together these used 12 vCPU-minutes."]}}